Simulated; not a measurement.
{"formula": "GeSiS4", "space_group": "I-4", "property": "Seebeck coefficient against doping and temperature", "of": {"carriers": "electrons"}, "method": {"name": "Boltzmann equation at a constant relaxation time, on r²SCAN's bands with spin–orbit coupling", "program": "The DFT code and BoltzTraP2 26.3.1"}, "notes": ["BoltzTraP2 interpolated the bands from 248 k-points that symmetry leaves distinct, and misses further points near the edges by about 2 meV.", "Each mass is that of one parabolic band with as many electrons and the same conductivity or Seebeck coefficient.", "The values without an axis are for grains of all orientations side by side.", "While one sign of carrier conducts, the coefficient depends on how the relaxation time changes with energy, and not on its length. The second set of values has scattering in proportion to the density of states, which in doped crystals missed measurements by more, nearly always falling short, and sometimes had the wrong sign.", "The highest power factor is sought among the dopings of 10¹⁷ to 10²¹ per cm³ that give the coefficient the carriers' own sign, and leave the Fermi level within 0.5 eV of the gap.", "Doping only moves the Fermi level in the static crystal's bands, which is crude at 10²¹ per cm³. Phonon drag and polarons are left out, and whether the crystal can be so doped or so heated isn't calculated.", "The remaining notes are on the crystal's structure and ground state.", "The gap in r²SCAN is typically 20 to 30% too narrow, by our tests."], "caution": "Some of these results are doubtful; see the notes after them.", "structure": {"cell": {"a": 5.616, "c": 8.853}, "sites": [["Ge", "2a", 0, 0, 0], ["Si", "2c", 0, 0.5, 0.25], ["S", "8g", 0.223, 0.2591, 0.1288]], "relaxed_in": "r²SCAN", "starting_structure": "a calculated one from the Alexandria database"}, "values": {"net_doping_per_cm3": [1e+18, 1e+19, 1e+20, 1e+21], "seebeck_coefficient_microvolt_per_K": {"300 K": [-504, -308, -131, -37], "600 K": [-598, -400, -211, -80], "900 K": [-661, -463, -271, -118]}, "seebeck_coefficient_with_scattering_by_density_of_states_microvolt_per_K": {"300 K": [-450, -257, -90, 4], "600 K": [-538, -341, -153, -7], "900 K": [-590, -392, -198, -33]}, "seebeck_coefficient_by_axis_microvolt_per_K": {"a": {"300 K": [-506, -310, -134, -39], "600 K": [-602, -404, -215, -87], "900 K": [-668, -470, -278, -126]}, "c": {"300 K": [-502, -306, -129, -35], "600 K": [-594, -397, -207, -74], "900 K": [-655, -457, -265, -110]}}, "conductivity_over_relaxation_time_1e18_per_ohm_m_s": {"300 K": [0.027, 0.27, 2.6, 18], "600 K": [0.024, 0.24, 2.3, 17], "900 K": [0.021, 0.21, 2.0, 15]}, "conductivity_over_relaxation_time_by_axis_1e18_per_ohm_m_s": {"a": {"300 K": [0.018, 0.18, 1.7, 13], "600 K": [0.016, 0.16, 1.6, 12], "900 K": [0.014, 0.14, 1.4, 11]}, "c": {"300 K": [0.046, 0.46, 4.3, 29], "600 K": [0.04, 0.4, 3.8, 26], "900 K": [0.033, 0.33, 3.2, 23]}}, "fermi_level_above_the_conduction_band_bottom_eV": {"300 K": [-0.09, -0.03, 0.06, 0.27], "600 K": [-0.23, -0.11, 0.02, 0.25], "900 K": [-0.41, -0.23, -0.04, 0.21]}, "conductivity_mass_in_electron_masses": {"300 K": [1.0, 1.0, 1.1, 1.5], "600 K": [1.2, 1.2, 1.2, 1.7], "900 K": [1.4, 1.4, 1.4, 1.9]}, "seebeck_mass_in_electron_masses": {"300 K": [1.1, 1.1, 1.1, 1.2], "600 K": [1.1, 1.1, 1.1, 1.4], "900 K": [1.2, 1.2, 1.2, 1.5]}, "highest_power_factor_over_relaxation_time_1e10_W_per_m_K2_s": {"300 K": 4.5, "600 K": 12, "900 K": 21}, "doping_at_that_power_factor_per_cm3": {"300 K": 9e+19, "600 K": 3e+20, "900 K": 7e+20}, "seebeck_coefficient_at_that_power_factor_microvolt_per_K": {"300 K": -136, "600 K": -139, "900 K": -135}, "gap_of_these_bands_eV": 2.79}, "ground_state": {"method": "r²SCAN", "program": "dft", "energy_above_hull_meV_per_atom": 9, "magnetic_order": "none"}, "notes_on_the_results": {"notes": ["The bands have a gap of 2.79 eV, against a gap of 2.79 eV without spin–orbit coupling.", "Within 0.3 eV of their bottom, the conduction bands have minima at the zone-boundary point k = (0, 0, 1) (one valley). Here k is in the reciprocal axes of the conventional cell. Valleys with a barrier of under 15 meV between them count as one."], "on_the_method": {"known_error": "In our only tests with gaps over 1 eV in r²SCAN, on three oxides and TiCoSb, whose gaps reach 2.2 eV, it fell short of all 14 measured coefficients, typically by a third."}}, "run_times": {"this_property": ["r²SCAN+SOC single point with band energies, 2 runs (6 atoms, 4×4×4 k-mesh): 10 s (bands at 48 k-points) and 20 s (bands at 212 k-points) on 16 vCPUs (AMD EPYC).", "r²SCAN+SOC single point with band energies (6 atoms, 4×4×4 k-mesh, bands at 24 k-points): 18 s on 4 vCPUs (AMD EPYC).", "BoltzTraP2, band interpolation and Boltzmann transport (6 atoms, 12 bands, 248 irreducible k-points): 9 s on 4 vCPUs (Intel Xeon).", "BoltzTraP2, band interpolation and search for valleys (6 atoms, 12 bands, 248 irreducible k-points): 4 s on 4 vCPUs (Intel Xeon).", "Together these used 10 vCPU-minutes."]}}